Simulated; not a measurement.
{"formula": "BiTa2O6F", "space_group": "Imma", "property": "Seebeck coefficient against doping and temperature", "of": {"carriers": "electrons"}, "method": {"name": "Boltzmann equation at a constant relaxation time, on HSE06's bands with spin–orbit coupling, as our own script fitted them to its levels and r²SCAN's", "program": "The DFT code and BoltzTraP2 26.3.1", "known_error": "In our only tests with gaps over 1 eV in r²SCAN, on three oxides and TiCoSb, whose gaps reach 2.2 eV, it fell short of all 14 measured coefficients, typically by a third."}, "notes": ["BoltzTraP2 interpolated the bands from 164 k-points that symmetry leaves distinct, and misses further points near the edges by about 1 meV.", "Each mass is that of one parabolic band with as many electrons and the same conductivity or Seebeck coefficient.", "The values without an axis are for grains of all orientations side by side.", "While one sign of carrier conducts, the coefficient depends on how the relaxation time changes with energy, and not on its length. The second set of values has scattering in proportion to the density of states, which in doped crystals missed measurements by more, nearly always falling short, and sometimes had the wrong sign.", "Doping only moves the Fermi level in the static crystal's bands, which is crude at 10²¹ per cm³. Phonon drag and polarons are left out, and whether the crystal can be so doped or so heated isn't calculated.", "The remaining notes are on the crystal's structure and ground state.", "With spin–orbit coupling a gap in r²SCAN is usually too narrow, so it needn't be nearer the real one than the gap without."], "structure": {"cell": {"a": 7.305, "b": 7.511, "c": 10.423}, "sites": [["Bi", "4a", 0, 0, 0], ["Ta", "4b", 0, 0, 0.5], ["Ta", "4c", 0.25, 0.25, 0.25], ["O", "4e", 0, 0.25, 0.1774], ["O", "4e", 0, 0.25, 0.5526], ["O", "16j", 0.2025, 0.0641, 0.3793], ["F", "4e", 0, 0.25, 0.8848]], "relaxed_in": "r²SCAN", "starting_structure": "a calculated one from the Materials Project"}, "values": {"net_doping_per_cm3": [1e+18, 1e+19, 1e+20, 1e+21], "seebeck_coefficient_microvolt_per_K": {"300 K": [-460, -267, -109, -60], "600 K": [-585, -389, -212, -101], "900 K": [-671, -474, -285, -134]}, "seebeck_coefficient_with_scattering_by_density_of_states_microvolt_per_K": {"300 K": [-395, -204, -47, -5], "600 K": [-492, -296, -113, -12], "900 K": [-562, -365, -175, -43]}, "seebeck_coefficient_by_axis_microvolt_per_K": {"a": {"300 K": [-452, -259, -100, -81], "600 K": [-585, -389, -217, -125], "900 K": [-689, -492, -307, -165]}, "b": {"300 K": [-464, -270, -114, -54], "600 K": [-588, -392, -213, -88], "900 K": [-664, -466, -276, -115]}, "c": {"300 K": [-460, -267, -110, -56], "600 K": [-583, -387, -209, -100], "900 K": [-668, -471, -283, -135]}}, "conductivity_over_relaxation_time_1e18_per_ohm_m_s": {"300 K": [0.034, 0.33, 2.8, 16], "600 K": [0.025, 0.25, 2.3, 15], "900 K": [0.019, 0.19, 1.8, 13]}, "conductivity_over_relaxation_time_by_axis_1e18_per_ohm_m_s": {"a": {"300 K": [0.02, 0.2, 1.6, 9.5], "600 K": [0.014, 0.14, 1.3, 9.3], "900 K": [0.011, 0.11, 1.1, 9.0]}, "b": {"300 K": [0.036, 0.35, 3.1, 19], "600 K": [0.028, 0.27, 2.5, 16], "900 K": [0.021, 0.21, 1.9, 14]}, "c": {"300 K": [0.046, 0.45, 3.9, 21], "600 K": [0.034, 0.34, 3.0, 19], "900 K": [0.025, 0.25, 2.4, 18]}}, "fermi_level_above_the_conduction_band_bottom_eV": {"300 K": [-0.07, -0.01, 0.08, 0.25], "600 K": [-0.22, -0.1, 0.04, 0.23], "900 K": [-0.4, -0.22, -0.03, 0.2]}, "conductivity_mass_in_electron_masses": {"300 K": [0.83, 0.84, 0.99, 1.7], "600 K": [1.1, 1.1, 1.2, 1.9], "900 K": [1.5, 1.5, 1.6, 2.1]}, "seebeck_mass_in_electron_masses": {"300 K": [0.77, 0.78, 0.86, 2.0], "600 K": [1.0, 1.0, 1.1, 1.8], "900 K": [1.3, 1.3, 1.4, 1.7]}, "highest_power_factor_over_relaxation_time_1e10_W_per_m_K2_s": {"300 K": 5.9, "600 K": 15, "900 K": 25}, "doping_at_that_power_factor_per_cm3": {"300 K": 9e+20, "600 K": 8e+20, "900 K": 9e+20}, "seebeck_coefficient_at_that_power_factor_microvolt_per_K": {"300 K": -63, "600 K": -109, "900 K": -143}, "with_a_coefficient_of_at_least_100_microvolt_per_K": {"highest_power_factor_over_relaxation_time_1e10_W_per_m_K2_s": {"300 K": 3.4}, "doping_at_that_power_factor_per_cm3": {"300 K": 7e+19}, "seebeck_coefficient_at_that_power_factor_microvolt_per_K": {"300 K": -127}}, "gap_of_these_bands_eV": 3.29}, "ground_state": {"method": "r²SCAN", "program": "dft", "energy_above_hull_meV_per_atom": 75, "magnetic_order": "none"}, "notes_on_the_results": {"notes": ["The bands are r²SCAN's, corrected by a fit to HSE06's own levels at 36 k-points. Near the edges the fit misses a point that is left out of it by about 6 meV, on average.", "The bands have a gap of 3.29 eV, against a gap of 2.35 eV in r²SCAN with spin–orbit coupling.", "Within 0.3 eV of their bottom, the conduction bands have minima at the zone-boundary point k = (0, 0, 1) (one valley). Here k is in the reciprocal axes of the conventional cell. Valleys with a barrier of under 15 meV between them count as one.", "The highest power factor is sought among the dopings of 10¹⁷ to 10²¹ per cm³ that give the coefficient the carriers' own sign, and leave the Fermi level within 0.5 eV of the gap. At 300 K its coefficient is under 100 μV/K in size, so the carriers' own conduction of heat would leave a poor thermoelectric.", "The remaining notes are on the crystal's structure and ground state.", "Without spin–orbit coupling, a wide gap in r²SCAN of an oxide of Bi is typically within about 10% of the measured edge of absorption."]}, "run_times": {"this_property": ["r²SCAN+SOC single point with band energies, 6 runs (20 atoms, 45 k-points): from 15 s (bands at 6 k-points) to 46 s (bands at 74 k-points) on 16 vCPUs (Intel Xeon), summing to 2.7 min.", "Gaussian-process model of a hybrid's correction to the bands, 3 runs: 2 s each on 4 vCPUs (Intel Xeon), summing to 6 s.", "HSE06+SOC single point with band energies, 3 runs (20 atoms, 16 k-points, light settings): from 73 s to 84 s (both of those: bands at 9 k-points) on 32 vCPUs (Intel Xeon), summing to 3.9 min.", "BoltzTraP2, band interpolation and Boltzmann transport (20 atoms, 12 bands, 164 irreducible k-points): 5 s on 4 vCPUs (Intel Xeon).", "BoltzTraP2, band interpolation and search for valleys (20 atoms, 12 bands, 164 irreducible k-points): 2 s on 4 vCPUs (Intel Xeon).", "Together these used 2.8 vCPU-hours."]}}